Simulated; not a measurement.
{"material": "amorphous SiO₂/largely crystalline HfO₂ with an oxide layer of 75% Yb and 25% Ta", "family": "dipole layers between amorphous silica and largely crystalline hafnia", "design": {"dopant": "Yb", "codopant": "Ta", "share": 25}, "added_cations_1e14_per_cm2": {"Ta": 1.81, "Yb": 5.44}, "method": "Learned potentials made this structure. NEP89 quenched the two films, and PET-MAD relaxed them, and then, with every mass set to 25 u, melted the middle of the stack at 5000 K, held it at 3200 K for 4.5 ps, cooled it to 1400 K in 9 ps and then to 100 K, and relaxed it. r²SCAN in VASP at 420 eV (PAW, Γ point, dipole correction) then relaxed it for up to 12 steps, towards 0.12 eV/Å. Atoms tagged 0 stayed where the potentials put them, and those tagged 2 moved as one body. A threshold shift is the vacuum step of a blank, which is the same stack with a layer of HfO₂, less this stack's. The learned potential is poor for open 4f shells, so it melted Lu in place of Yb, and only the DFT relaxation tells the two apart. There Yb is trivalent, with its 4f electrons held in the core, so their levels are left out of the gap. Our DFT code has no PAW file of Eu, Gd or Yb with 4f in the core, so VASP calculated these cells. The undoped ones are our DFT code's.", "check_against_measurements": "This method missed its check: for six elements, differences between mean shifts were 0.32 V off, where 0.25 was allowed and predicting no change gives 0.44. That supports a large change's direction, and not its size. The other quantities are unchecked. No measured shift was compared for Yb.", "limits": "There is no silicon channel, gate metal or fixed charge, and the layer was put at the interface by hand. The potentials have no explicit long-range electrostatics. PET-MAD's energies favour large dipoles more than r²SCAN's do, so it probably exaggerates differences between layers. The slab's free faces can set its gap. The melt's height is fixed by an assumed volume for each oxide, which the added thickness mostly repeats.", "note": "This is one small glass. Its step scatters from glass to glass by 0.6 to 1.2 V, depending on the layer, so only the mean of many is a prediction. A state's shares are of its weight inside VASP's PAW spheres, and another division would give other shares.", "zero_of_the_shifts": "The blank only adds HfO₂ to HfO₂, which should shift nothing, yet its vacuum step lies 0.26 ± 0.05 V from that of the stack with no layer, for an unknown cause. So the zero of these shifts is unsure by about that much, and those from the blank were mostly more negative than the measured ones.", "threshold_shift_of_all_cells_V": {"mean": 0.003, "standard_error": 0.075, "cells": 128, "mean_from_the_stack_with_no_layer": 0.268}, "r2SCAN": {"vacuum_step_hafnia_less_silica_eV": -1.181, "slab_gap_eV": 3.958, "highest_filled_state_shares": {"O": 0.93, "Si": 0.0, "Hf": 0.06, "Ta": 0.01, "Yb": 0.01}, "lowest_empty_state_shares": {"O": 0.14, "Si": 0.0, "Hf": 0.2, "Ta": 0.65, "Yb": 0.01}, "threshold_shift_V": 0.385, "largest_force_left_eV_per_angstrom": 0.776, "dopants": {"Ta": {"effective_coordination_number": 5.21, "oxygen_bond_angstrom": 1.946, "share_of_its_oxygens_on_Si": 0.0, "share_of_its_oxygens_on_Hf": 0.91}, "Yb": {"effective_coordination_number": 4.96, "oxygen_bond_angstrom": 2.188, "share_of_its_oxygens_on_Si": 0.42, "share_of_its_oxygens_on_Hf": 0.62}}, "Si_O_Si_bridges": 43, "oxygens_on_one_Si": 10, "O_O_bonds": 0}, "structure_from_the_learned_potentials": {"cell_angstrom": [10.5, 10.5, 29.0], "elements": "O Si O O Si O O O Si O O O Si Si O O Si O O Si Si Si O O O O O O O Si Si O O Si O Si Si O Si O O O O O O O Si O O Si O Si O Si O Si O O O Si O O O Si O O Si Si O O O O O O Hf O O Hf O Hf O Hf O O Hf O O O O O O Hf O O Hf Hf O O Hf O Hf O O O O O O Hf Hf Hf O Hf O Hf Hf O Hf O O O O Hf O O O Hf Hf O O Hf O O O Hf O O Hf O O O Hf O O O Ta Yb O O Yb O O O Yb Yb O O O Yb O Yb O O O O O Ta", "tags": "1110100111100111100000000110110111001101000010001111101001101001000010112221222212112121221121211111221121111122211211221122122112221211122212211111111111111111111111", "positions_angstrom": [[8.203, 6.441, 15.035], [9.702, 8.007, 11.892], [5.944, 6.125, 9.067], [5.727, 4.44, 7.285], [2.063, 8.166, 11.747], [9.86, 3.636, 5.885], [4.069, 10.345, 7.624], [7.497, 7.572, 10.275], [0.6, 2.198, 11.925], [6.787, 3.801, 9.592], [1.437, 6.336, 15.324], [3.89, 1.062, 5.282], [5.192, 7.603, 6.07], [5.992, 0.988, 10.982], [0.711, 5.056, 9.869], [3.209, 5.729, 9.037], [1.674, 6.194, 9.243], [2.062, 2.992, 5.634], [9.553, 6.292, 6.043], [6.739, 4.906, 8.443], [4.602, 10.347, 6.079], [10.162, 10.208, 6.511], [0.714, 2.523, 7.822], [4.682, 3.587, 5.197], [3.867, 2.398, 7.54], [2.753, 7.141, 12.851], [2.153, 1.638, 12.237], [0.279, 1.008, 5.714], [8.832, 2.193, 9.065], [8.403, 8.51, 9.382], [3.622, 2.554, 5.92], [1.691, 7.456, 10.318], [6.345, 10.017, 11.386], [2.81, 6.547, 14.394], [6.201, 0.14, 6.246], [4.479, 6.776, 8.913], [7.521, 7.596, 14.15], [0.398, 1.648, 10.388], [4.22, 1.172, 8.566], [5.596, 1.243, 9.396], [7.399, 4.626, 5.309], [4.439, 8.884, 5.372], [8.222, 4.952, 7.756], [5.248, 6.187, 5.275], [0.641, 8.55, 12.457], [1.017, 6.368, 7.751], [5.783, 4.693, 5.693], [9.318, 7.638, 8.379], [9.915, 6.36, 11.746], [10.299, 4.892, 11.185], [3.045, 0.99, 9.714], [3.131, 0.676, 11.298], [8.567, 8.21, 13.031], [8.778, 4.847, 6.21], [5.408, 2.078, 14.359], [7.301, 9.563, 6.749], [8.658, 9.953, 5.97], [0.712, 3.844, 12.079], [6.115, 7.313, 13.455], [10.303, 7.266, 7.135], [7.238, 1.992, 11.287], [10.142, 0.188, 8.065], [4.367, 7.405, 7.44], [7.994, 2.964, 10.224], [7.586, 9.566, 8.352], [0.325, 8.695, 6.481], [10.347, 1.604, 8.833], [0.586, 2.57, 6.206], [8.954, 4.022, 10.979], [6.732, 8.081, 6.346], [9.476, 8.972, 10.573], [4.369, 7.784, 10.143], [8.745, 9.393, 21.788], [5.245, 6.67, 21.988], [1.746, 8.145, 23.373], [8.833, 2.457, 18.204], [3.487, 1.749, 23.797], [10.492, 0.308, 22.267], [5.238, 4.141, 21.791], [10.492, 5.557, 22.274], [6.971, 7.978, 19.938], [5.248, 8.144, 23.378], [0.033, 5.132, 20.093], [8.817, 10.468, 18.296], [6.993, 0.306, 22.274], [2.156, 7.94, 17.943], [6.991, 1.746, 23.802], [6.957, 0.02, 20.153], [10.495, 9.44, 23.74], [1.743, 6.67, 21.985], [8.292, 8.048, 17.706], [7.073, 1.278, 18.558], [1.742, 1.421, 21.981], [0.027, 0.119, 20.102], [8.739, 2.893, 23.378], [8.745, 9.614, 16.389], [8.537, 5.377, 18.049], [10.068, 1.725, 13.064], [8.796, 8.981, 19.74], [10.26, 8.508, 15.897], [1.74, 2.892, 23.374], [6.998, 9.44, 23.75], [5.95, 2.767, 17.493], [3.494, 2.928, 16.173], [3.495, 7.0, 23.797], [3.287, 4.966, 14.426], [3.456, 5.267, 20.165], [5.24, 3.911, 19.658], [5.158, 9.286, 19.693], [10.031, 2.451, 14.967], [10.492, 1.746, 23.798], [3.493, 5.557, 22.272], [8.744, 6.671, 21.986], [1.735, 9.141, 19.647], [1.735, 3.944, 19.62], [8.742, 1.423, 21.985], [8.826, 4.061, 19.628], [8.066, 3.107, 15.013], [3.497, 9.443, 23.749], [10.496, 6.998, 23.802], [0.071, 2.653, 19.931], [6.952, 6.584, 18.508], [5.25, 9.391, 21.792], [5.243, 1.419, 21.988], [3.594, 2.822, 19.383], [8.746, 8.144, 23.375], [6.992, 5.556, 22.276], [5.201, 7.905, 17.93], [10.5, 8.077, 19.724], [3.492, 0.307, 22.271], [6.983, 4.189, 23.752], [1.749, 9.392, 21.788], [3.547, 7.956, 20.023], [5.239, 2.894, 23.377], [7.189, 0.708, 16.317], [10.387, 4.215, 16.038], [3.553, 6.592, 18.568], [8.734, 4.143, 21.794], [6.997, 6.996, 23.803], [1.74, 4.141, 21.791], [1.922, 4.249, 16.108], [10.485, 4.188, 23.748], [3.488, 4.192, 23.749], [3.461, 10.484, 20.053], [6.562, 2.358, 15.725], [5.13, 9.084, 16.108], [1.375, 2.6, 17.849], [2.153, 5.15, 17.957], [9.732, 6.295, 16.366], [5.255, 5.392, 18.24], [7.214, 8.872, 15.223], [3.465, 10.338, 16.086], [1.838, 8.935, 16.18], [3.468, 2.799, 13.966], [1.437, 10.478, 18.016], [7.055, 5.3, 20.136], [6.917, 2.773, 19.891], [5.934, 8.036, 11.463], [1.48, 2.766, 14.688], [3.365, 1.369, 17.678], [4.56, 1.321, 11.81], [3.586, 7.691, 15.306], [10.009, 0.895, 16.223], [2.883, 9.603, 11.649], [5.356, 0.094, 18.098], [10.477, 1.355, 18.501]]}, "structure_after_r2SCAN": {"cell_angstrom": [10.5, 10.5, 29.0], "elements": "O Si O O Si O O O Si O O O Si Si O O Si O O Si Si Si O O O O O O O Si Si O O Si O Si Si O Si O O O O O O O Si O O Si O Si O Si O Si O O O Si O O O Si O O Si Si O O O O O O Hf O O Hf O Hf O Hf O O Hf O O O O O O Hf O O Hf Hf O O Hf O Hf O O O O O O Hf Hf Hf O Hf O Hf Hf O Hf O O O O Hf O O O Hf Hf O O Hf O O O Hf O O Hf O O O Hf O O O Ta Yb O O Yb O O O Yb Yb O O O Yb O Yb O O O O O Ta", "tags": "1110100111100111100000000110110111001101000010001111101001101001000010112221222212112121221121211111221121111122211211221122122112221211122212211111111111111111111111", "positions_angstrom": [[8.536, 6.758, 15.025], [9.97, 8.07, 11.74], [5.959, 6.144, 9.077], [5.727, 4.44, 7.285], [2.354, 8.205, 11.47], [9.86, 3.636, 5.885], [4.069, 10.345, 7.624], [7.505, 7.652, 10.305], [0.68, 2.227, 11.897], [6.771, 3.798, 9.594], [1.833, 6.433, 14.912], [3.89, 1.062, 5.282], [5.192, 7.603, 6.07], [6.054, 1.005, 10.954], [0.8, 5.023, 9.836], [3.264, 5.676, 9.018], [1.727, 6.16, 9.178], [2.062, 2.992, 5.634], [9.553, 6.292, 6.043], [6.739, 4.906, 8.443], [4.602, 10.347, 6.079], [10.162, 10.208, 6.511], [0.714, 2.523, 7.822], [4.682, 3.587, 5.197], [3.867, 2.398, 7.54], [3.157, 7.207, 12.506], [2.238, 1.698, 12.161], [0.279, 1.008, 5.714], [8.84, 2.222, 9.009], [8.428, 8.539, 9.37], [3.622, 2.554, 5.92], [1.764, 7.509, 10.111], [6.292, 10.021, 11.41], [3.21, 6.698, 14.077], [6.201, 0.14, 6.246], [4.479, 6.776, 8.913], [7.938, 7.919, 14.105], [0.398, 1.666, 10.38], [4.22, 1.172, 8.566], [5.612, 1.208, 9.378], [7.399, 4.626, 5.309], [4.439, 8.884, 5.372], [8.222, 4.952, 7.756], [5.248, 6.187, 5.275], [0.942, 8.547, 12.243], [1.017, 6.368, 7.751], [5.783, 4.693, 5.693], [9.318, 7.638, 8.379], [10.027, 6.412, 11.641], [10.342, 4.916, 11.122], [3.044, 1.081, 9.685], [3.208, 0.766, 11.25], [8.88, 8.372, 12.892], [8.778, 4.847, 6.21], [6.007, 2.508, 13.924], [7.301, 9.563, 6.749], [8.658, 9.953, 5.97], [0.713, 3.878, 12.047], [6.42, 7.742, 13.614], [10.303, 7.266, 7.135], [7.336, 1.953, 11.218], [10.142, 0.188, 8.065], [4.367, 7.405, 7.44], [8.029, 2.993, 10.18], [7.586, 9.566, 8.352], [0.325, 8.695, 6.481], [10.347, 1.604, 8.833], [0.586, 2.57, 6.206], [8.971, 4.095, 10.892], [6.732, 8.081, 6.346], [9.581, 9.022, 10.461], [4.346, 7.802, 10.142], [9.456, 9.718, 21.274], [5.956, 6.995, 21.474], [2.457, 8.469, 22.86], [9.533, 2.805, 17.76], [4.198, 2.073, 23.283], [11.203, 0.633, 21.753], [5.95, 4.466, 21.277], [11.203, 5.882, 21.76], [7.637, 8.297, 19.431], [5.958, 8.468, 22.864], [0.742, 5.469, 19.604], [9.483, 10.81, 17.91], [7.704, 0.631, 21.761], [2.834, 8.287, 17.463], [7.702, 2.071, 23.288], [7.653, 0.34, 19.673], [11.206, 9.764, 23.227], [2.454, 6.994, 21.472], [9.051, 8.38, 17.304], [7.765, 1.637, 18.12], [2.453, 1.745, 21.468], [0.756, 0.432, 19.637], [9.45, 3.218, 22.864], [9.39, 9.985, 16.022], [9.212, 5.722, 17.64], [10.235, 1.768, 13.102], [9.485, 9.271, 19.264], [10.863, 8.862, 15.449], [2.451, 3.217, 22.861], [7.71, 9.764, 23.237], [6.546, 3.131, 17.154], [4.108, 3.131, 15.782], [4.206, 7.325, 23.283], [3.79, 5.157, 14.124], [4.17, 5.612, 19.665], [5.953, 4.243, 19.146], [5.882, 9.617, 19.178], [10.464, 2.803, 14.858], [11.203, 2.07, 23.284], [4.204, 5.882, 21.758], [9.455, 6.995, 21.473], [2.46, 9.444, 19.174], [2.456, 4.278, 19.16], [9.453, 1.748, 21.471], [9.53, 4.397, 19.16], [8.588, 3.718, 14.712], [4.208, 9.767, 23.235], [11.208, 7.322, 23.288], [0.762, 2.999, 19.502], [7.627, 6.912, 18.0], [5.962, 9.715, 21.278], [5.954, 1.744, 21.474], [4.289, 3.16, 18.945], [9.457, 8.468, 22.861], [7.703, 5.88, 21.762], [5.871, 8.242, 17.397], [11.216, 8.42, 19.242], [4.203, 0.631, 21.758], [7.694, 4.513, 23.238], [2.46, 9.716, 21.274], [4.268, 8.29, 19.521], [5.95, 3.219, 22.863], [7.996, 1.254, 15.863], [10.953, 4.508, 15.871], [4.244, 6.934, 18.068], [9.445, 4.467, 21.28], [7.708, 7.321, 23.289], [2.451, 4.466, 21.278], [2.468, 4.444, 15.793], [11.196, 4.513, 23.234], [4.199, 4.516, 23.235], [4.176, 10.812, 19.536], [7.121, 2.819, 15.333], [5.635, 9.219, 15.457], [2.091, 2.94, 17.451], [2.859, 5.487, 17.504], [10.368, 6.65, 16.044], [5.941, 5.737, 17.74], [7.762, 9.285, 15.021], [4.137, 10.665, 15.548], [2.407, 9.44, 15.799], [3.937, 2.877, 13.707], [2.189, 10.815, 17.586], [7.72, 5.636, 19.636], [7.633, 3.11, 19.454], [5.928, 8.038, 11.5], [1.906, 2.987, 14.431], [4.095, 1.619, 17.327], [4.633, 1.44, 11.773], [3.923, 7.926, 14.911], [10.76, 1.177, 15.977], [3.096, 9.684, 11.536], [6.069, 0.482, 17.654], [11.178, 1.681, 18.09]]}, "run_times": ["melt and quench of 2 cells with the learned potential PET-MAD, 64 runs (166 atoms): 2,061 to 5,567 s each on 4 vCPUs (AMD EPYC, Intel Xeon).", "r²SCAN relaxation in VASP, 128 runs (166 atoms): 935 to 7,889 s each on 16 vCPUs (AMD EPYC, Intel Xeon).", "HSE06 single point in VASP, 4 runs (166 atoms): 1,552 to 1,945 s each on 16 vCPUs (AMD EPYC)."]}